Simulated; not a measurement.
{"material": "amorphous Sc₀.₉Hf₀.₁O₁.₅₅ on monolayer MoS₂", "family": "amorphous insulators on monolayer channels", "design": {"channel": "MoS2", "host": "Sc", "guest": "Hf", "share": 0.1, "nitrogen": 0}, "what": "one cell of amorphous Sc₀.₉Hf₀.₁O₁.₅₅", "formula": "Hf4Sc36O62", "method": "Quenched from the melt with the learned potential PET-MAD, which also gave the vibrations, and relaxed with its cell in r²SCAN (our DFT code). The gap with vibrations is from one snapshot, so its difference from the gap at rest is noisy. A gap is at Γ. It passes over one filled level for every 20 anions, and up to as many empty ones that are spread over fewer than ten atoms. Our DFT code is version 0.2.0, and VASP is version 6.6.1, in our patched build r10. PET-MAD gives forces in two ways, as the gradient of its energy and by a quicker direct prediction, which needn't agree with it. This cell was quenched with the gradient, and the glasses in the method's own check against measurements with the direct forces. The optical permittivity is from r²SCAN in VASP.", "check_against_measurements": {"summary": "This method failed its check, against 20 barriers for holes by photoemission on MoS₂ and WS₂ of one or more layers. A change of insulator was 1.31 eV off (root mean square), where 0.5 was allowed and predicting no change gives 1.28. The values were 1.0 eV off, and the worst, one each of TiO₂ and ZnO, 2.5 eV. Three changes of channel on silica were 0.95 eV off, against 0.57. Six conduction edges by internal photoemission were from 0.4 eV too low to 1.4 eV too high. These figures are from before hydrogen was tethered to the anions in the melt. The channel's gap, which the barrier for electrons subtracts, is unchecked, as are the density, the permittivity and the bonds.", "properties": {}}, "caveats": ["By our own rule, a cell is partly crystallised if its cations' strongest Bragg peak is over half a perfect crystal's. Glassy ones have 0.15 to 0.4 of it, and some lie between.", "The hybrid's gaps of these glasses can miss those of real films by about 2 eV either way. Silica's is 9.9 eV against a measured 8.9 (Afanas'ev and Stesmans, 2000)."], "quench_ps": 13.8, "partly_crystallised": false, "density_g_cm3": 4.209, "optical_permittivity_zz": 4.089, "gap_ev": {"r2scan": 4.295, "hse06": 5.454, "dielectric_dependent_pbe0": 6.157, "dielectric_dependent_pbe0_with_vibrations": 5.984}, "cations": {"Hf": {"anions_around": 6.5, "median_bond_angstrom": 2.129}, "Sc": {"anions_around": 5.667, "median_bond_angstrom": 2.097}}, "largest_force_left_ev_angstrom": 0.023, "structure_from_learned_potential": {"lattice_angstrom": [[10.906, 0.0, 0.0], [0.0, 10.906, 0.0], [0.0, 0.0, 10.906]], "sites_fractional": [["Sc", 0.6855, 0.4215, 0.051], ["O", 0.3056, 0.2246, 0.0765], ["Sc", 0.9789, 0.7951, 0.7341], ["O", 0.906, 0.9683, 0.3851], ["Sc", 0.5816, 0.3037, 0.7428], ["O", 0.9871, 0.2674, 0.3858], ["O", 0.4045, 0.1445, 0.5582], ["O", 0.5931, 0.4336, 0.891], ["O", 0.0552, 0.783, 0.171], ["Sc", 0.228, 0.8314, 0.2469], ["Hf", 0.7896, 0.0923, 0.7356], ["Sc", 0.132, 0.4088, 0.0486], ["O", 0.5698, 0.0342, 0.1141], ["O", 0.858, 0.6969, 0.8559], ["Sc", 0.214, 0.6482, 0.5484], ["O", 0.3756, 0.9055, 0.665], ["O", 0.3554, 0.8985, 0.3857], ["Sc", 0.9426, 0.3801, 0.2506], ["Sc", 0.0619, 0.9267, 0.4906], ["O", 0.9142, 0.4784, 0.6479], ["O", 0.9695, 0.3632, 0.9499], ["O", 0.5489, 0.2918, 0.1054], ["Sc", 0.4601, 0.8156, 0.5344], ["Sc", 0.4062, 0.3901, 0.9712], ["Sc", 0.3937, 0.0839, 0.7339], ["O", 0.5931, 0.7697, 0.9352], ["Sc", 0.9304, 0.1869, 0.0258], ["Sc", 0.4822, 0.6842, 0.0743], ["O", 0.2304, 0.6093, 0.7279], ["O", 0.9264, 0.4999, 0.4107], ["O", 0.7229, 0.1874, 0.3667], ["O", 0.6608, 0.5692, 0.4057], ["O", 0.0532, 0.029, 0.0678], ["O", 0.1695, 0.6905, 0.3667], ["Sc", 0.2495, 0.4242, 0.709], ["Hf", 0.5217, 0.4885, 0.4995], ["O", 0.1859, 0.471, 0.5288], ["Hf", 0.8049, 0.5831, 0.5338], ["Sc", 0.2929, 0.0791, 0.4316], ["Sc", 0.532, 0.5683, 0.7773], ["Sc", 0.4331, 0.1098, 0.0131], ["O", 0.1327, 0.9821, 0.3156], ["Sc", 0.9224, 0.3399, 0.7795], ["O", 0.9457, 0.1388, 0.8455], ["O", 0.2413, 0.4243, 0.8951], ["Sc", 0.227, 0.6373, 0.9057], ["Sc", 0.4962, 0.94, 0.267], ["Sc", 0.0257, 0.3783, 0.5299], ["Sc", 0.8752, 0.1443, 0.4523], ["O", 0.6606, 0.5302, 0.643], ["O", 0.7506, 0.2633, 0.8078], ["O", 0.5943, 0.3171, 0.5407], ["O", 0.2572, 0.2137, 0.32], ["O", 0.2196, 0.0559, 0.8245], ["O", 0.4163, 0.4316, 0.3609], ["O", 0.8106, 0.0573, 0.1183], ["O", 0.8249, 0.8111, 0.1141], ["O", 0.3109, 0.7979, 0.9516], ["O", 0.4376, 0.4434, 0.6795], ["O", 0.1012, 0.4861, 0.2354], ["O", 0.5946, 0.8994, 0.4307], ["O", 0.3479, 0.6961, 0.1986], ["Sc", 0.3985, 0.2947, 0.2383], ["Sc", 0.7719, 0.8728, 0.4748], ["O", 0.4014, 0.6436, 0.5037], ["Sc", 0.9466, 0.9369, 0.1933], ["O", 0.8432, 0.7251, 0.3781], ["O", 0.4701, 0.9953, 0.88], ["Sc", 0.0025, 0.6379, 0.2947], ["Sc", 0.7134, 0.7796, 0.7893], ["O", 0.4357, 0.2381, 0.8532], ["O", 0.1552, 0.0651, 0.5523], ["O", 0.4929, 0.1253, 0.3258], ["O", 0.075, 0.8023, 0.8901], ["O", 0.5486, 0.743, 0.6989], ["O", 0.9064, 0.2138, 0.6194], ["O", 0.0786, 0.7692, 0.5839], ["O", 0.0909, 0.582, 0.0075], ["O", 0.4147, 0.5872, 0.9234], ["O", 0.807, 0.7554, 0.6186], ["Sc", 0.7234, 0.6682, 0.2355], ["Sc", 0.6897, 0.9108, 0.0383], ["O", 0.9572, 0.9669, 0.6638], ["O", 0.3249, 0.4457, 0.1341], ["O", 0.1071, 0.3048, 0.6986], ["O", 0.7505, 0.9487, 0.8494], ["Sc", 0.4382, 0.8312, 0.827], ["O", 0.0518, 0.2611, 0.1447], ["Sc", 0.1784, 0.1255, 0.1795], ["Sc", 0.1831, 0.9362, 0.9591], ["Sc", 0.9516, 0.6967, 0.0171], ["Hf", 0.5855, 0.1424, 0.4979], ["O", 0.608, 0.5605, 0.1307], ["O", 0.5939, 0.1228, 0.6955], ["O", 0.745, 0.0408, 0.556], ["O", 0.869, 0.5699, 0.1639], ["Sc", 0.08, 0.1166, 0.7154], ["O", 0.5915, 0.8033, 0.1831], ["O", 0.8008, 0.304, 0.1378], ["Sc", 0.2806, 0.5455, 0.2831], ["Sc", 0.6767, 0.1714, 0.1927], ["O", 0.3062, 0.9797, 0.1247]]}, "structure_after_r2scan": {"lattice_angstrom": [[11.041, 0.002, 0.052], [0.002, 11.028, 0.29], [0.052, 0.29, 10.78]], "sites_fractional": [["Sc", 0.6765, 0.4162, 0.031], ["O", 0.3172, 0.2172, 0.0834], ["Sc", 0.9656, 0.7988, 0.7379], ["O", 0.9151, 0.9731, 0.3853], ["Sc", 0.5758, 0.3053, 0.74], ["O", 0.9851, 0.2756, 0.389], ["O", 0.4132, 0.1364, 0.5534], ["O", 0.5609, 0.434, 0.8804], ["O", 0.0595, 0.7895, 0.1754], ["Sc", 0.2362, 0.8303, 0.2442], ["Hf", 0.7837, 0.0967, 0.7402], ["Sc", 0.1277, 0.4153, 0.0439], ["O", 0.5686, 0.0337, 0.1113], ["O", 0.8521, 0.6859, 0.8648], ["Sc", 0.2228, 0.6526, 0.5509], ["O", 0.3766, 0.9026, 0.6611], ["O", 0.371, 0.8913, 0.3807], ["Sc", 0.9393, 0.3891, 0.2476], ["Sc", 0.0679, 0.9285, 0.4976], ["O", 0.9023, 0.4763, 0.6501], ["O", 0.9746, 0.3642, 0.9465], ["O", 0.5507, 0.3013, 0.1081], ["Sc", 0.4706, 0.8128, 0.5413], ["Sc", 0.4021, 0.3613, 0.973], ["Sc", 0.3853, 0.0788, 0.7326], ["O", 0.5929, 0.7887, 0.9497], ["Sc", 0.9313, 0.1913, 0.0323], ["Sc", 0.5019, 0.6799, 0.0816], ["O", 0.2795, 0.6034, 0.7257], ["O", 0.921, 0.503, 0.4129], ["O", 0.7304, 0.1855, 0.3633], ["O", 0.666, 0.5656, 0.3973], ["O", 0.048, 0.0404, 0.0797], ["O", 0.1804, 0.6857, 0.3666], ["Sc", 0.2475, 0.4148, 0.7045], ["Hf", 0.5233, 0.4837, 0.4878], ["O", 0.1732, 0.4829, 0.5399], ["Hf", 0.7965, 0.5837, 0.537], ["Sc", 0.2996, 0.0656, 0.4355], ["Sc", 0.4884, 0.5676, 0.7498], ["Sc", 0.4199, 0.0844, 0.0136], ["O", 0.1516, 0.9776, 0.3268], ["Sc", 0.9162, 0.3362, 0.7814], ["O", 0.9391, 0.1393, 0.8494], ["O", 0.248, 0.4247, 0.8929], ["Sc", 0.2454, 0.6299, 0.9053], ["Sc", 0.5175, 0.9372, 0.2787], ["Sc", 0.0173, 0.3835, 0.5309], ["Sc", 0.8794, 0.1441, 0.4542], ["O", 0.6434, 0.5295, 0.6379], ["O", 0.7434, 0.2681, 0.8187], ["O", 0.5999, 0.3168, 0.531], ["O", 0.2631, 0.2048, 0.3238], ["O", 0.2128, 0.0646, 0.8237], ["O", 0.4117, 0.4348, 0.354], ["O", 0.8069, 0.0597, 0.1202], ["O", 0.8264, 0.8139, 0.1158], ["O", 0.273, 0.8058, 0.9185], ["O", 0.4279, 0.4185, 0.6597], ["O", 0.1004, 0.4901, 0.2349], ["O", 0.6072, 0.9006, 0.4399], ["O", 0.3464, 0.6936, 0.1813], ["Sc", 0.4018, 0.2906, 0.2432], ["Sc", 0.7828, 0.8766, 0.4841], ["O", 0.4164, 0.6407, 0.5152], ["Sc", 0.942, 0.9344, 0.1945], ["O", 0.8463, 0.7293, 0.3843], ["O", 0.4629, 0.9869, 0.8756], ["Sc", 0.009, 0.6402, 0.3025], ["Sc", 0.7067, 0.77, 0.8035], ["O", 0.4295, 0.2253, 0.8524], ["O", 0.1617, 0.0638, 0.5582], ["O", 0.5054, 0.1273, 0.3218], ["O", 0.0305, 0.837, 0.899], ["O", 0.5496, 0.7427, 0.7069], ["O", 0.8999, 0.2163, 0.6216], ["O", 0.0869, 0.7684, 0.5984], ["O", 0.0937, 0.5893, 0.9944], ["O", 0.4284, 0.6257, 0.918], ["O", 0.803, 0.7503, 0.6265], ["Sc", 0.735, 0.6668, 0.2369], ["Sc", 0.6938, 0.9168, 0.038], ["O", 0.9555, 0.9685, 0.6523], ["O", 0.3199, 0.4401, 0.1266], ["O", 0.1002, 0.3031, 0.6982], ["O", 0.7552, 0.9414, 0.8456], ["Sc", 0.4315, 0.8229, 0.832], ["O", 0.0546, 0.2664, 0.1487], ["Sc", 0.1787, 0.1267, 0.1837], ["Sc", 0.1623, 0.941, 0.9578], ["Sc", 0.9528, 0.7014, 0.0192], ["Hf", 0.5926, 0.1438, 0.4987], ["O", 0.633, 0.5606, 0.1191], ["O", 0.5982, 0.1284, 0.6987], ["O", 0.7476, 0.0415, 0.561], ["O", 0.8855, 0.5792, 0.1716], ["Sc", 0.0732, 0.1179, 0.7134], ["O", 0.5979, 0.7975, 0.1958], ["O", 0.7998, 0.3094, 0.1293], ["Sc", 0.2774, 0.5418, 0.2695], ["Sc", 0.6753, 0.1741, 0.1905], ["O", 0.2907, 0.9748, 0.1102]]}, "run_times": ["r²SCAN and HSE06 on the channel in our DFT code, 2 runs (3 to 12 atoms): 8 to 30 s each on 16 vCPUs (AMD EPYC, Intel Xeon).", "melt and quench of the film with PET-MAD, 16 runs (132 atoms): 2,021 to 2,594 s each on 4 vCPUs (AMD EPYC).", "relaxation of the sheet on the film with PET-MAD and D3, 16 runs (168 atoms): 514 to 681 s each on 4 vCPUs (AMD EPYC).", "r²SCAN+rVV10 relaxation of the stack in our DFT code, 16 runs (168 atoms): 72 to 140 s each on 16 vCPUs (AMD EPYC, Intel Xeon).", "melt, quench and vibrations of the glass with PET-MAD, on its energy's gradient, 6 runs (102 atoms): 3,216 to 3,422 s each on 4 vCPUs (AMD EPYC).", "r²SCAN relaxation of the glass in our DFT code, 6 runs (102 atoms): 99 to 364 s each on 16 vCPUs (AMD EPYC, Intel Xeon).", "levels of the glass in our DFT code, once with HSE06 and twice with dielectric-dependent PBE0, 6 runs (102 atoms): 212 to 529 s each on 16 vCPUs (AMD EPYC, Intel Xeon)."]}